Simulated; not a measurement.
{"formula": "GdAg3Te3", "space_group": "R-3", "property": "electric field gradients and quadrupole couplings", "method": {"name": "r²SCAN+rVV10", "program": "dft", "known_error": "In our tests on 74 crystals, none a known magnet or with a U, 83 quadrupole couplings lay typically 10% from the measured ones, but small ones can be far off, and in four salts with nearly degenerate d orbitals Fe's Mössbauer splittings were mostly 1.6 to 3 times too large."}, "notes": ["The gradients are for atoms at rest. Vzz is the tensor's principal value of largest size. A coupling is the size of eQVzz/h, for the isotope's tabulated quadrupole moment Q (Stone, IAEA, INDC(NDS)-0833, 2021).", "Spin–orbit coupling is left out, which can move the gradients at and beside Gd and Te. In our tests it moved some heavy elements' by next to nothing, and Bi's in Bi₂Se₃ by over half.", "The gradient at Gd is less sure than the known error says: in our tests on three metals, Gd's was 0.4 to 1.6 times the measured one.", "The gradients are those of the magnetic state, whose order, uneven filling of the orbitals or slight distortion can give a site a gradient or an asymmetry that the structure's symmetry forbids. Where it makes a site's atoms differ, the largest is given. An NQR line leaves out the hyperfine field of that order, which would split it.", "The remaining notes are on the crystal's structure and ground state.", "The gap in r²SCAN+rVV10 is typically 20 to 30% too narrow, by our tests.", "With spin–orbit coupling a gap in r²SCAN+rVV10 is usually too narrow, so it needn't be nearer the real one than the gap without.", "r²SCAN+rVV10 can choose the wrong magnetic order, or give one to a crystal that really has none."], "caution": "Some of these results are doubtful; see the notes after them.", "structure": {"cell": {"a": 7.754, "c": 21.988}, "sites": [["Ag", "18f", 0.0027, 0.3617, 0.3703], ["Gd", "6c", 0, 0, 0.1668], ["Te", "18f", 0.0005, 0.6833, 0.4258]], "relaxed_in": "r²SCAN+rVV10", "starting_structure": "a calculated one, made by putting other elements into a structure from the Materials Project or the Crystallography Open Database and relaxing it with the learned potential PET-OMat"}, "values": {"sites": {"Ag": {"Vzz_1e21_V_per_m2": -3.53, "asymmetry": 0.91}, "Gd": {"Vzz_1e21_V_per_m2": 4.12, "asymmetry": 0.0, "Vzz_axis": "along c", "isotope": "155Gd", "quadrupole_coupling_size_MHz": 126, "highest_NQR_line_MHz": 63.2}, "Te": {"Vzz_1e21_V_per_m2": 9.1, "asymmetry": 0.08}}}, "ground_state": {"method": "r²SCAN+rVV10", "program": "dft", "energy_above_hull_meV_per_atom": 1, "magnetic_order": "antiferromagnetic"}, "notes_on_the_results": {"notes": ["Where the asymmetry is near 1, Vzz's sign and axis say little."]}, "run_times": {"this_property": ["r²SCAN+rVV10 single point with electric field gradients (14 atoms, 100 k-points, spin-polarised): 2.1 min on 16 vCPUs (Intel Xeon)."]}}